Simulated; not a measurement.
{"formula": "AgZn2F6", "space_group": "C2/m", "property": "refractive index and optical absorption", "method": {"name": "r²SCAN by independent particles, moved to HSE06's gap, without excitons, local fields, phonons or spin–orbit coupling", "program": "dft", "known_error": "We have no test on magnets, and in our tests on 54 other crystals with direct gaps over 1.2 eV, it missed the refractive index measured below the gap by 3% on average."}, "notes": ["The onsets share the error of HSE06's gap. We have no test on such magnets, and in our tests on 44 magnetic insulators of 3d metals HSE06 missed the measured gap by 0.7 eV on average.", "The remaining notes are on the crystal's structure and ground state.", "r²SCAN can choose the wrong magnetic order, or give one to a crystal that really has none."], "caution": "Some of these results are doubtful; see the notes after them.", "structure": {"cell": {"a": 5.216, "b": 9.223, "c": 4.712, "beta": 93.6}, "sites": [["Ag", "2a", 0, 0, 0], ["Zn", "4h", 0, 0.3301, 0.5], ["F", "4i", 0.3361, 0, 0.2677], ["F", "8j", 0.1916, 0.1751, 0.7278]], "relaxed_in": "r²SCAN", "starting_structure": "a calculated one from the Alexandria database"}, "values": {"refractive_index_at_long_wavelengths": 1.75, "electronic_permittivity": 3.07, "refractive_index_at_589_nm": 1.95, "refractive_index_at_589_nm_by_polarisation": {"along b": 1.86, "at 36° from c": 1.96, "at 40° from a": 2.02}, "birefringence_at_long_wavelengths": 0.163, "birefringence_at_589_nm": 0.167, "abbe_number": null, "onset_of_direct_absorption_at_1_per_μm_eV": 2.32, "onset_above_band_gap_eV": 0.19, "onset_of_direct_absorption_at_10_per_μm_eV": 2.49, "direct_absorption_at_589_nm_per_μm": 0, "efficiency_of_an_ideal_solar_cell_0.5_μm_thick_by_direct_absorption_percent": 14.5}, "ground_state": {"method": "r²SCAN", "program": "dft", "energy_above_hull_meV_per_atom": 44, "magnetic_order": "antiferromagnetic"}, "notes_on_the_results": {"notes": ["Every transition is moved up by 1.77 eV, which makes the least direct gap 2.29 eV, as in HSE06. The band gap in HSE06 is 2.13 eV, and without phonons nothing is absorbed between the two.", "The transition across r²SCAN's least direct gap is forbidden or nearly so: its Kane energy 2|p|²/m is under 0.01 eV. No transition at that point up to 3.0 eV higher has a mean Kane energy of 1 eV.", "Some polarisation reaches 1 per μm at 2.31 eV, and at 2.72 eV all of them do, a spread of 0.41 eV. The first polarisation lies along b and the last at 17° from a, 90° apart.", "Up to 9 eV, the mean ε₂, smoothed by 0.1 eV, has 5 peaks, of which the lowest in energy and the most prominent are 1.9 at 2.6 eV, 1.5 at 3.0 eV, 3.2 at 3.5 eV and 1.1 at 5.8 eV.", "The mean index rises by 0.2703 from 656 to 486 nm, for an Abbe number of 3.5, which doesn't count, since the crystal absorbs at or near those wavelengths.", "Sunlight (AM1.5G) offers 11.9 mA/cm² above the band gap of 2.13 eV, of which a film 500 nm thick on a mirror, with no reflection at its front, absorbs 8.6 by direct transitions. With only the radiative loss of a perfect absorber with that gap, a film's efficiency would be 14.5%. That is as uncertain as the absorption near the edge.", "The shift exceeds the gap that it corrects, so the strength of the absorption near the edge is uncertain. Where that absorption is strong, the index is uncertain too, even at long wavelengths. In a magnet one shift for all transitions is crude, and those within an ion's own shell, which colour many such crystals, are missing.", "The remaining notes are on the crystal's structure and ground state.", "The crystal's relaxation began in space group P-31m with 9 atoms in the primitive cell, and didn't keep that symmetry.", "Against the structure on which the magnetic orders were first compared, the lowest one's relaxation strains the crystal by up to 3.6% and shifts atoms by up to 0.08 Å.", "Without a U, the gap in r²SCAN of a compound with moments on an open d shell can be several times too narrow."]}, "run_times": {"this_property": ["HSE06 single point with band energies (18 atoms, 36 k-points, bands at 5 k-points, spin-polarised): 29 s on 16 vCPUs (AMD EPYC).", "r²SCAN single point with independent-particle optics (18 atoms, 768 k-points, 136 bands, k·p interpolation between the k-points, spin-polarised): 2.3 min on 16 vCPUs (AMD EPYC).", "r²SCAN single point with independent-particle optics (18 atoms, 768 k-points, 1 k-point for the optics, 23 empty bands, spin-polarised): 79 s on 16 vCPUs (AMD EPYC).", "Together these used 66 vCPU-minutes."]}}